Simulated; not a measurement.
{"formula": "PrRuSi2", "space_group": "P2_1/m", "property": "Bader charges", "method": {"name": "r²SCAN, with Bader's analysis of the density", "program": "our DFT code", "known_error": "In our tests on ten compounds of lanthanides with 4f in the core, our DFT code's charge on the lanthanide was 0.03 to 0.08 e higher than VASP's, and no other element's differed by more."}, "notes": ["Sites are numbered by element in the order of the structure's list, and are given only where an element's atoms differ by 0.05 e or more.", "A Bader charge is not an oxidation state: in a salt it's usually smaller, and in an alloy it also counts how the atoms share the space.", "Our own script averages the atoms' charges, and gives any maximum of the density on a bond between two like atoms of a non-metal or metalloid to those atoms.", "Electrons between the atoms, as in an electride, count as an atom's unless the density has a maximum there.", "The remaining notes are on the crystal's structure and ground state.", "Pr is calculated as trivalent, with its 4f electrons held in the core, so their moment and levels are left out. Its PAW file is pslibrary's, regenerated with an added f projector that was set by agreement with VASP."], "caution": "The crystal's structure or ground state is in some doubt; see the notes after the results.", "values": {"mean_charges_e": {"Pr": 1.5, "Ru": -1.22, "Si": -0.14}, "charges_of_unlike_sites_e": {"Si1": -0.68, "Si2": 0.4}, "mean_basin_volumes_Å3": {"Pr": 20.1, "Ru": 20.3, "Si": 17.2}}, "structure": {"cell": {"a": 4.494, "b": 4.101, "c": 8.317, "beta": 102.31}, "sites": [["Pr", "2e", 0.09, 0.25, 0.2015], ["Ru", "2e", 0.3804, 0.25, 0.6114], ["Si", "2e", 0.4624, 0.25, 0.9072], ["Si", "2e", 0.8307, 0.25, 0.5066]], "relaxed_in": "r²SCAN", "starting_structure": "a measured one from the Crystallography Open Database"}, "ground_state": {"method": "r²SCAN", "program": "our DFT code", "energy_above_hull_meV_per_atom": 0, "magnetic_order_without_4f_moments": "none"}, "notes_on_the_results": {"notes": ["The remaining notes are on the crystal's structure and ground state.", "Learned potentials relaxed some other structures of this formula and put them higher, and DFT didn't calculate them, so one may still be lower."]}, "run_times": {"this_property": ["Our DFT code, r²SCAN single point with Bader charges (8 atoms, 594 k-points): 17 s on 16 vCPUs (Intel Xeon)."]}}